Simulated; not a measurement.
{"formula": "Sr12Mn6O23", "space_group": "P-1", "property": "electric field gradients and quadrupole couplings", "method": {"name": "r²SCAN+U (U = 1.7 eV on Mn)", "program": "dft", "known_error": "In our tests on 74 crystals, none a known magnet or with a U, 83 quadrupole couplings lay typically 10% from the measured ones, but small ones can be far off, and in four salts with nearly degenerate d orbitals Fe's Mössbauer splittings were mostly 1.6 to 3 times too large."}, "notes": ["The gradients are for atoms at rest. Vzz is the tensor's principal value of largest size. A coupling is the size of eQVzz/h, for the isotope's tabulated quadrupole moment Q (Stone, IAEA, INDC(NDS)-0833, 2021). A site's number counts its element's sites in the structure's order.", "The remaining notes are on the crystal's structure and ground state.", "In our tests on oxides, the gap in r²SCAN with a U missed measured ones by 0.5 eV on average, and was about as often too wide as too narrow.", "r²SCAN+U can choose the wrong magnetic order, or give one to a crystal that really has none."], "caution": "Some of these results are doubtful; see the notes after them.", "structure": {"cell": {"a": 8.5, "b": 8.676, "c": 8.683, "alpha": 76.73, "beta": 84.37, "gamma": 60.71}, "sites": [["Sr", "2i", 0.0987, 0.5831, 0.1308], ["Sr", "2i", 0.0938, 0.0806, 0.6323], ["Sr", "2i", 0.2264, 0.5873, 0.7112], ["Sr", "2i", 0.2392, 0.0813, 0.2018], ["Sr", "2i", 0.4258, 0.2404, 0.4621], ["Sr", "2i", 0.4277, 0.7502, 0.963], ["Mn", "1a", 0, 0, 0], ["Mn", "1g", 0, 0.5, 0.5], ["Mn", "2i", 0.3355, 0.6653, 0.3341], ["Mn", "2i", 0.3307, 0.1685, 0.8328], ["O", "1d", 0.5, 0, 0], ["O", "2i", 0.1021, 0.8174, 0.8707], ["O", "2i", 0.1047, 0.3162, 0.3711], ["O", "2i", 0.1545, 0.3302, 0.6714], ["O", "2i", 0.1618, 0.8367, 0.1629], ["O", "2i", 0.1702, 0.0802, 0.9176], ["O", "2i", 0.1808, 0.5688, 0.4302], ["O", "2i", 0.2284, 0.3476, 0.9645], ["O", "2i", 0.2442, 0.8332, 0.4746], ["O", "2i", 0.4358, 0.9874, 0.7039], ["O", "2i", 0.45, 0.4735, 0.2172], ["O", "2i", 0.4873, 0.2607, 0.7406]], "relaxed_in": "r²SCAN+U (U = 1.7 eV on Mn)", "starting_structure": "a calculated one from the Materials Project"}, "values": {"sites": {"Sr1": {"Vzz_1e21_V_per_m2": 2.45, "asymmetry": 0.95, "isotope": "87Sr", "quadrupole_coupling_size_MHz": 18.0, "highest_NQR_line_MHz": 2.77}, "Sr2": {"Vzz_1e21_V_per_m2": 2.45, "asymmetry": 0.77, "isotope": "87Sr", "quadrupole_coupling_size_MHz": 18.1, "highest_NQR_line_MHz": 2.86}, "Sr3": {"Vzz_1e21_V_per_m2": 4.2, "asymmetry": 0.52, "isotope": "87Sr", "quadrupole_coupling_size_MHz": 31.0, "highest_NQR_line_MHz": 5.05}, "Sr4": {"Vzz_1e21_V_per_m2": 1.71, "asymmetry": 0.96, "isotope": "87Sr", "quadrupole_coupling_size_MHz": 12.6, "highest_NQR_line_MHz": 1.94}, "Sr5": {"Vzz_1e21_V_per_m2": 4.12, "asymmetry": 0.38, "isotope": "87Sr", "quadrupole_coupling_size_MHz": 30.4, "highest_NQR_line_MHz": 5.01}, "Sr6": {"Vzz_1e21_V_per_m2": -2.12, "asymmetry": 0.94, "isotope": "87Sr", "quadrupole_coupling_size_MHz": 15.6, "highest_NQR_line_MHz": 2.4}, "Mn1": {"Vzz_1e21_V_per_m2": -5.16, "asymmetry": 0.91, "Vzz_axis": "towards a neighbouring O", "isotope": "55Mn", "quadrupole_coupling_size_MHz": 41.2, "highest_NQR_line_MHz": 11.0}, "Mn2": {"Vzz_1e21_V_per_m2": -2.67, "asymmetry": 0.31, "Vzz_axis": "towards a neighbouring O", "isotope": "55Mn", "quadrupole_coupling_size_MHz": 21.3, "highest_NQR_line_MHz": 6.26}, "Mn3": {"Vzz_1e21_V_per_m2": 1.88, "asymmetry": 0.11, "Vzz_axis": "towards a neighbouring O", "isotope": "55Mn", "quadrupole_coupling_size_MHz": 15.0, "highest_NQR_line_MHz": 4.48}, "Mn4": {"Vzz_1e21_V_per_m2": -3.52, "asymmetry": 0.81, "Vzz_axis": "towards a neighbouring O", "isotope": "55Mn", "quadrupole_coupling_size_MHz": 28.1, "highest_NQR_line_MHz": 7.66}, "O1": {"Vzz_1e21_V_per_m2": 11.8, "asymmetry": 0.11, "isotope": "17O", "quadrupole_coupling_size_MHz": 7.33, "highest_NQR_line_MHz": 2.19}, "O2": {"Vzz_1e21_V_per_m2": 6.08, "asymmetry": 0.04, "isotope": "17O", "quadrupole_coupling_size_MHz": 3.77, "highest_NQR_line_MHz": 1.13}, "O3": {"Vzz_1e21_V_per_m2": 7.22, "asymmetry": 0.12, "isotope": "17O", "quadrupole_coupling_size_MHz": 4.47, "highest_NQR_line_MHz": 1.34}, "O4": {"Vzz_1e21_V_per_m2": 11.8, "asymmetry": 0.04, "isotope": "17O", "quadrupole_coupling_size_MHz": 7.29, "highest_NQR_line_MHz": 2.19}, "O5": {"Vzz_1e21_V_per_m2": 9.24, "asymmetry": 0.1, "isotope": "17O", "quadrupole_coupling_size_MHz": 5.72, "highest_NQR_line_MHz": 1.71}, "O6": {"Vzz_1e21_V_per_m2": 11.4, "asymmetry": 0.02, "isotope": "17O", "quadrupole_coupling_size_MHz": 7.08, "highest_NQR_line_MHz": 2.12}, "O7": {"Vzz_1e21_V_per_m2": 10.4, "asymmetry": 0.31, "isotope": "17O", "quadrupole_coupling_size_MHz": 6.44, "highest_NQR_line_MHz": 1.9}, "O8": {"Vzz_1e21_V_per_m2": 6.97, "asymmetry": 0.07, "isotope": "17O", "quadrupole_coupling_size_MHz": 4.31, "highest_NQR_line_MHz": 1.29}, "O9": {"Vzz_1e21_V_per_m2": 5.08, "asymmetry": 0.49, "isotope": "17O", "quadrupole_coupling_size_MHz": 3.14, "highest_NQR_line_MHz": 0.904}, "O10": {"Vzz_1e21_V_per_m2": 6.84, "asymmetry": 0.07, "isotope": "17O", "quadrupole_coupling_size_MHz": 4.23, "highest_NQR_line_MHz": 1.27}, "O11": {"Vzz_1e21_V_per_m2": 5.07, "asymmetry": 0.49, "isotope": "17O", "quadrupole_coupling_size_MHz": 3.14, "highest_NQR_line_MHz": 0.902}, "O12": {"Vzz_1e21_V_per_m2": 10.1, "asymmetry": 0.36, "isotope": "17O", "quadrupole_coupling_size_MHz": 6.24, "highest_NQR_line_MHz": 1.83}}}, "ground_state": {"method": "r²SCAN+U", "program": "dft", "energy_above_hull_meV_per_atom": 6, "magnetic_order": "ferrimagnetic", "kind_of_order_is_decided_in_this_method": false}, "notes_on_the_results": {"notes": ["By Löwdin's projections, Mn1's d orbitals hold 5.00 electrons, and dxy + dx²−y² − (dxz + dyz)/2 − dz² is −0.07, with z along the axis of Vzz; Mn2's d orbitals hold 4.99 electrons, and dxy + dx²−y² − (dxz + dyz)/2 − dz² is −0.10, with z along the axis of Vzz; Mn4's d orbitals hold 4.99 electrons, and dxy + dx²−y² − (dxz + dyz)/2 − dz² is −0.10, with z along the axis of Vzz. These counts move charge from anions to cations, so they compare only between sites with like neighbours, and to about 0.03 electron. A positive imbalance makes Vzz more positive, but uneven p orbitals, which aren't counted, often outweigh it.", "The gradients are those of the magnetic state, whose order, uneven filling of the orbitals or slight distortion can give a site a gradient or an asymmetry that the structure's symmetry forbids. Where it makes a site's atoms differ, the largest is given. Vzz runs from +1.31 to +1.88 at Mn3, from +2.34 to +2.45 at Sr1, from −2.12 to +1.97 at Sr6 and from +7.18 to +9.24 at O5. An NQR line leaves out the hyperfine field of that order, which would split it.", "Where the asymmetry is near 1, Vzz's sign and axis say little.", "The remaining notes are on the crystal's structure and ground state.", "The magnetic order is undecided, since the runs disagree on how the lowest states rank.", "The electrons with a U may settle in several states, and this is the lowest that a search found in this cell."]}, "run_times": {"this_property": ["r²SCAN+U single point with electric field gradients (41 atoms, 100 k-points, spin-polarised): 4.9 min on 16 vCPUs (AMD EPYC).", "r²SCAN+U single point (41 atoms, 100 k-points, spin-polarised): 6.2 min on 16 vCPUs (AMD EPYC).", "Together these used 3.0 vCPU-hours."]}}